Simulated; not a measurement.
{"formula": "Ba2Sr3InGa5", "space_group": "P-6m2", "property": "orbital make-up of the electronic states", "method": {"name": "r²SCAN, with Löwdin's projections of the states", "program": "our DFT code", "known_error": "In our tests on 61 crystals, our DFT code and VASP agreed within 0.05 eV on a centre and 1 point on a share nine times in ten, but another choice of orbitals often changes a share by 10 to 60% of itself, and typically moves a centre by 0.1 eV, or by 0.3 for an early metal's d and 0.7 for a metal's p."}, "notes": ["Our DFT code projects the states on free atoms' orbitals, made orthogonal by Löwdin's method, and our own script averages over energy, so counts and shares are approximate.", "A shell's centre is the mean energy of the middle 80% of its filled states, over all its element's atoms, and its marks are the means around their 10% and 90% points. Its count includes its share of the bonds, so a formally empty shell has one too.", "Energies are from the Fermi level, and states are counted down to −17 eV. A shell may have gaps between its marks, so its centre is a mean and needn't be a level. Weight in a distant band can pull a mark far out, and the centre too.", "Densities of states are of both spins, and are converged to about 5%, except beside narrow peaks and in dips. Those at the Fermi level are averaged over about 0.1 eV, so beside a steep edge they take in its tail.", "The rest of the states lies in shells that aren't named, such as most elements' outer s, or in no orbital, as between the atoms. Most metals' empty p shells aren't projected on, so their neighbours' counts and shares take in part of that weight.", "The empty d shells of Ba and Sr are projected on for the shares, and not for the counts.", "The d shells of Ba and Sr are wide enough to take in part of the neighbours' states, so their weight at the Fermi level can be too high.", "These states are calculated without spin–orbit coupling, which would split Ba 5p and In 5p."], "values": {"filled_shells": {"Ba 5p": {"electrons_per_atom": 5.9, "centre_eV": -14.22, "lower_mark_eV": -14.3, "upper_mark_eV": -14.1}, "In 5s": {"electrons_per_atom": 1.6, "centre_eV": -4.87, "lower_mark_eV": -5.1, "upper_mark_eV": -3.9}, "In 5p": {"electrons_per_atom": 3.5, "centre_eV": -0.62, "lower_mark_eV": -1.6, "upper_mark_eV": -0.1}, "Ga 4s": {"electrons_per_atom": 1.3, "centre_eV": -5.97, "lower_mark_eV": -9.2, "upper_mark_eV": -2.5}, "Ga 4p": {"electrons_per_atom": 2.5, "centre_eV": -2.5, "lower_mark_eV": -7.2, "upper_mark_eV": -0.5}}, "states_at_the_fermi_level_per_eV_per_atom": 0.67, "mean_states_per_eV_per_atom_in_ranges_from_the_fermi_level": {"−1.5 to 0 eV": 0.65, "−0.3 to 0 eV": 0.74, "0 to 0.3 eV": 0.52, "0 to 1.5 eV": 0.51}, "shares_at_the_fermi_level_percent": {"In 5p": 29, "Ga 4p": 27, "Sr 4d": 21, "Ba 5d": 16, "Ga 4s": 2, "the rest": 5}, "states_at_the_fermi_level_per_eV_per_atom_of_its_element": {"Ba 5d": 0.6, "Sr 4d": 0.51, "In 5s": 0.01, "In 5p": 2.13, "Ga 4s": 0.034, "Ga 4p": 0.4}}, "structure": {"cell": {"a": 5.891, "c": 10.755}, "sites": [["Ba", "2g", 0, 0, 0.2015], ["Sr", "1c", "1/3", "2/3", 0], ["Sr", "2i", "2/3", "1/3", 0.333], ["In", "1e", "2/3", "1/3", 0], ["Ga", "2h", "1/3", "2/3", 0.3195], ["Ga", "3k", 0.1549, 0.8451, 0.5]], "relaxed_in": "r²SCAN", "starting_structure": "a calculated one from the Open Quantum Materials Database"}, "ground_state": {"method": "r²SCAN", "program": "our DFT code", "energy_above_hull_meV_per_atom": 38, "magnetic_order": "none"}, "notes_on_the_results": {"notes": ["Within 1.5 eV of the Fermi level the density of states, per eV and atom and averaged over about 0.1 eV, is highest (0.95) at +1.05 eV. Within 1.5 eV of the Fermi level it is lowest (0.092) at +0.50 eV."]}, "run_times": {"this_property": ["Our DFT code, r²SCAN single point with density of states, 6 runs (11 atoms, 1,014-point k-mesh for the density of states, spin-polarised): from 2.5 min (196 k-points) to 4.5 min (605 k-points) on 16 vCPUs, summing to 19 min.", "Of these, the runs added for the analysis of the shells (methods run: r²SCAN) used 2.6 vCPU-hours.", "Of these, the runs added for the analysis of the Fermi level (methods run: r²SCAN) used 2.4 vCPU-hours.", "A calculation may also rest on runs that weren't added for it."]}}